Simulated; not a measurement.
{"formula": "MgTiNi14", "space_group": "P4/mmm", "property": "orbital make-up of the electronic states", "method": {"name": "r²SCAN, with Löwdin's projections of the states", "program": "our DFT code", "known_error": "In our tests on 61 crystals, our DFT code and VASP agreed within 0.05 eV on a centre and 1 point on a share nine times in ten, but another choice of orbitals often changes a share by 10 to 60% of itself, and typically moves a centre by 0.1 eV, or by 0.3 for an early metal's d and 0.7 for a metal's p."}, "notes": ["Our DFT code projects the states on free atoms' orbitals, made orthogonal by Löwdin's method, and our own script averages over energy, so counts and shares are approximate.", "A shell's centre is the mean energy of the middle 80% of its filled states, over all its element's atoms, and its marks are the means around their 10% and 90% points. Its count includes its share of the bonds, so a formally empty shell has one too.", "Energies are from the Fermi level, and states are counted down to −12 eV, or −17 for Ti 3d. A shell may have gaps between its marks, so its centre is a mean and needn't be a level. Weight in a distant band can pull a mark far out, and the centre too.", "Densities of states are of both spins, and are converged to about 5%, except beside narrow peaks and in dips. Those at the Fermi level are averaged over about 0.1 eV, so beside a steep edge they take in its tail.", "The rest of the states lies in shells that aren't named, such as most elements' outer s, or in no orbital, as between the atoms. Most metals' empty p shells aren't projected on, so their neighbours' counts and shares take in part of that weight.", "The remaining notes are on the crystal's structure and ground state.", "r²SCAN can give a metal moments that are too large, or that the real one lacks, and can choose the wrong order."], "structure": {"cell": {"a": 4.994, "c": 7.09}, "sites": [["Mg", "1a", 0, 0, 0], ["Ti", "1c", 0.5, 0.5, 0], ["Ni", "1b", 0, 0, 0.5], ["Ni", "1d", 0.5, 0.5, 0.5], ["Ni", "2e", 0, 0.5, 0.5], ["Ni", "2f", 0, 0.5, 0], ["Ni", "8r", 0.2519, 0.2519, 0.2598]], "relaxed_in": "r²SCAN", "starting_structure": "a calculated one from the Alexandria database"}, "values": {"filled_shells": {"Ti 3d": {"electrons_per_atom": 3.0, "centre_eV": -2.73, "lower_mark_eV": -4.7, "upper_mark_eV": -0.6}, "Ni 3d": {"electrons_per_atom": 8.8, "centre_eV": -2.23, "lower_mark_eV": -4.1, "upper_mark_eV": -0.8}}, "states_at_the_fermi_level_per_eV_per_atom": 1.01, "mean_states_per_eV_per_atom_in_ranges_from_the_fermi_level": {"−1.5 to 0 eV": 1.73, "−0.3 to 0 eV": 0.97, "0 to 0.3 eV": 1.08, "0 to 1.5 eV": 0.67}, "shares_at_the_fermi_level_percent": {"Ni 3d": 88, "Ti 3d": 3, "the rest": 8}, "states_at_the_fermi_level_per_eV_per_atom_of_its_element": {"Ti 3d": 0.5, "Ni 3d": 1.02}}, "ground_state": {"method": "r²SCAN", "program": "our DFT code", "energy_above_hull_meV_per_atom": 51, "magnetic_order": "ferromagnetic"}, "notes_on_the_results": {"notes": ["Within 1.5 eV of the Fermi level the density of states, per eV and atom and averaged over about 0.1 eV, is highest (2.88) at the lower end of that range. Within 1.5 eV of the Fermi level it is lowest (0.39) at +0.70 eV."]}, "run_times": {"this_property": ["Our DFT code, r²SCAN single point with density of states (16 atoms, 245 k-points, 1,690-point k-mesh for the density of states, spin-polarised): 1.9 min on 16 vCPUs (Intel Xeon)."]}}